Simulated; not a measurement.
{"formula": "Cs2NaErCl6", "space_group": "Fm-3m", "property": "lattice thermal conductivity", "of": {"temperature_K": 300}, "method": {"name": "the phonons' Boltzmann equation with three-phonon, four-phonon and isotope scattering, and wave-like tunnelling between branches, on forces from r²SCAN+rVV10", "program": "Our DFT code, phono3py 4.13 and FourPhonon 1.3, with our own scripts for the force constants", "known_error": "In our tests near 300 K, some in PBEsol, crystals that were too anharmonic for this method or had imaginary modes came out at 0.3 to 4 times the measured value."}, "notes": ["The crystal is taken as perfectly ordered, and any mixing of its elements on one kind of site, as in a solid solution, would usually lower the conductivity, and greatly if their masses differ widely.", "Wavevectors q are in the reciprocal axes of the conventional cell.", "Our tests of these vibrations against measurement had no crystal with a partly filled 4f shell in the core.", "The remaining notes are on the crystal's structure and ground state.", "Er is calculated as trivalent, with its 4f electrons held in the core, so their moment and levels are left out. Its PAW file is pslibrary's, regenerated with an added f projector that was set by agreement with VASP.", "The gap in r²SCAN+rVV10 is usually too narrow, but the 4f levels that are left out, above all Pr's and Tb's, can really lie inside a wide gap, and make the real one narrower still."], "caution": "Some of these results are doubtful; see the notes after them.", "structure": {"cell": {"a": 10.59}, "sites": [["Cs", "8c", 0.25, 0.25, 0.25], ["Na", "4a", 0, 0, 0], ["Er", "4b", 0.5, 0.5, 0.5], ["Cl", "24e", 0.2555, 0, 0]], "relaxed_in": "r²SCAN+rVV10", "starting_structure": "a calculated one from the Materials Project"}, "values": {"conductivity_W_per_m_K": null}, "ground_state": {"method": "r²SCAN+rVV10", "program": "our DFT code", "energy_above_hull_meV_per_atom": 0, "magnetic_order_without_4f_moments": "none"}, "notes_on_the_results": {"notes": ["The conductivity isn't settled, since at 300 K the calculated widths of its phonons are on average 11.8% of their frequencies, and we trust this perturbation theory only up to 8%. Without four-phonon scattering, whose calculated rates are unsure once they are so high, the mean width would be 6.6%. The fitted force constants give no imaginary phonon.", "The solution itself came to 0.47 W/(m K), as a mean over directions. That and the figures below may be far off, and count as no values. In our tests, crystals that were too anharmonic mostly came out at 0.4 to 0.9 times their measured conductivities, but CuI at 4 times. The force constants were fitted to the forces in 52 randomly displaced supercells, with Born charges found by perturbation theory in our DFT code with r²SCAN.", "The heat capacity is 1.34 MJ/(m³ K). In displacements as large as classical thermal motion's, the cubic forces are 26% of the harmonic ones. The strongest bonds set that figure, which says little of a loosely held atom. Over all the modes, most of which carry little heat, the phonons' widths are on average 11.8% of their frequencies, and would be 6.6% without four-phonon scattering. Four-phonon collisions make 30% of the scattering of those that carry the heat.", "Half of the heat is carried by phonons below 29 cm⁻¹, and nine tenths below 129, in a spectrum that reaches 306 and whose widest gap runs from 191 to 240. Half is carried by free paths of over 6.0 nm, in modes that hold 0.88% of the heat capacity. Half is carried by phonons that are faster than 1.6 km/s, and half by those that live longer than 4.0 ps. These medians follow whichever modes still carry the heat, so more scattering can raise them.", "By frequency, in steps of 20 cm⁻¹ from zero, the shares of the heat are 25, 44, 10, 7, 1, 2, 2, 0, 3 and 3%, with 3% above 200. By branch, counted from the lowest at each wavevector, the first 6 carry 22, 24, 22, 3, 1 and 2%, and the other 24 together 26%.", "These are the 8 modes with the largest shares of the heat on this mesh of 729 wavevectors, each with its number of equivalent wavevectors, its frequency, speed and lifetime, and their joint share: branch 3 at q = (1/9, 1/9, 1/9), ×8, 20 cm⁻¹, 3.1 km/s, 11 ps, 9.0%; branch 3 at q = (2/9, 0, 0), ×6, 24 cm⁻¹, 3.1 km/s, 15 ps, 8.6%; branch 1 at q = (1/9, 1/9, 1/9), ×8, 13 cm⁻¹, 2.0 km/s, 16 ps, 5.3%; branch 2 at q = (1/9, 1/9, 1/9), ×8, 13 cm⁻¹, 2.0 km/s, 16 ps, 5.3%; branch 2 at q = (1/3, 1/9, 1/9), ×24, 22 cm⁻¹, 1.8 km/s, 5.8 ps, 3.4%; branch 2 at q = (2/9, 2/9, 0), ×12, 21 cm⁻¹, 1.8 km/s, 10 ps, 3.3%; branch 3 at q = (2/9, 2/9, 0), ×12, 31 cm⁻¹, 2.7 km/s, 4.3 ps, 3.0%; branch 1 at q = (1/3, 1/9, 1/9), ×24, 21 cm⁻¹, 1.7 km/s, 5.0 ps, 2.5%. The modes nearest Γ also stand for the longer waves that the mesh misses, so their shares, and those of the lowest frequencies, depend on the mesh. The four-phonon rates are sampled at random, so the lifetime and share of a mode that is scattered mostly that way can be far off.", "It would be 47% higher without four-phonon scattering, the same with one isotope of each element, and the same by relaxation times, which treat every collision as resisting the flow. Tunnelling between modes gives 31% of it, or 0.15 W/(m K), which is left out of the shares of the heat above. Our own correction for the longest sound waves, which phono3py's mesh samples poorly, gives 10% of the conductivity. In grains of 100 nm, whose walls scatter every phonon, it is 0.43 W/(m K), or 91% as much. That includes 0.15 W/(m K) of tunnelling, which was calculated again with the walls' scattering added to the modes' widths. Of the heat in those grains, tunnelling aside, half is carried below 31 cm⁻¹ and nine tenths below 172, and the lowest three branches carry 63%. Tunnelling isn't calculated again for the mean values without four-phonon scattering and with one isotope of each element, but is held at 0.15 W/(m K).", "By the fitted force constants, the lowest optical mode at Γ is 30 cm⁻¹, with 100% of its kinetic energy on Cl; and the lowest mode of the waves that double the cell, at X, is 33 cm⁻¹, moving the atoms mostly across the wavevector, with 100% of its kinetic energy on Cl. Under 40 cm⁻¹ the fit can be off by tens of cm⁻¹, and can hide a weak instability. A mode can be low because its atoms are heavy, so these shares needn't show which atom is held most loosely.", "At 300 K its phonons are strongly damped. Heat then also shifts their frequencies, which is left out, and can change the value by a third or more. The 4f levels of Er, which scatter phonons and hold heat in a real crystal, are left out.", "A separate calculation of its harmonic spectrum, by frozen waves, found no imaginary mode at its own wavevectors."]}, "run_times": {"this_property": ["Drawing of randomly displaced supercells: 1 s on 4 vCPUs (Intel Xeon).", "Our DFT code, r²SCAN+rVV10 single point, 38 runs: from 12 s (40 atoms, 2 k-points) to 30 s (50 atoms, 2 k-points) on 4 vCPUs (AMD EPYC), summing to 12 min.", "Our DFT code, r²SCAN+rVV10 single point, 18 runs: from 9 s (40 atoms, 4 k-points) to 18 s (50 atoms, 2×2×2 k-mesh) on 16 vCPUs, summing to 3.9 min.", "Our DFT code, r²SCAN DFPT permittivity and Born charges with their ground state (10 atoms, 3×3×3 k-mesh, 4×4×4 k-mesh for the field's response in a reduced basis, 10×10×10 k-mesh for the sum of the electric susceptibility): 3.6 min on 4 vCPUs (AMD EPYC).", "phono3py and FourPhonon, phonon Boltzmann transport with three-phonon scattering and randomly sampled four-phonon processes, after a fit of force constants to given forces (10 atoms, 729 three-phonon q-points): 50 s on 16 vCPUs (Intel Xeon).", "Together these used 2.3 vCPU-hours."]}}